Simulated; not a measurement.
{"material": "amorphous SiO₂/largely crystalline HfO₂ with an oxide layer of 75% Be and 25% Ta", "family": "dipole layers between amorphous silica and largely crystalline hafnia", "design": {"dopant": "Be", "codopant": "Ta", "share": 25}, "added_cations_1e14_per_cm2": {"Be": 5.44, "Ta": 1.81}, "method": "Learned potentials made this structure. NEP89 quenched the two films, and PET-MAD relaxed them, and then, with every mass set to 25 u, melted the middle of the stack at 5000 K, held it at 3200 K for 4.5 ps, cooled it to 1400 K in 9 ps and then to 100 K, and relaxed it. r²SCAN at 500 eV (PAW, Γ point, dipole correction) then relaxed it for up to 12 steps, towards 0.12 eV/Å. Atoms tagged 0 stayed where the potentials put them, and those tagged 2 moved as one body. The undoped stacks' and crystalline oxides' values were calculated beforehand in the DFT code, with the same PAW files. A threshold shift is the vacuum step of a blank, which is the same stack with a layer of HfO₂, less this stack's.", "check_against_measurements": "This method missed its check: for six elements, differences between mean shifts were 0.32 V off, where 0.25 was allowed and predicting no change gives 0.44. That supports a large change's direction, and not its size. The other quantities are unchecked. No measured shift was compared for Be.", "limits": "There is no silicon channel, gate metal or fixed charge, and the layer was put at the interface by hand. The potentials have no explicit long-range electrostatics. PET-MAD's energies favour large dipoles more than r²SCAN's do, so it probably exaggerates differences between layers. The slab's free faces can set its gap. The melt's height is fixed by an assumed volume for each oxide, which the added thickness mostly repeats.", "note": "This is one small glass. Its step scatters from glass to glass by 0.6 to 1.2 V, depending on the layer, so only the mean of many is a prediction. A state's shares are as the DFT code divides it among the atoms, and another division would give other shares.", "zero_of_the_shifts": "The blank only adds HfO₂ to HfO₂, which should shift nothing, yet its vacuum step lies 0.26 ± 0.05 V from that of the stack with no layer, for an unknown cause. So the zero of these shifts is unsure by about that much, and those from the blank were mostly more negative than the measured ones.", "threshold_shift_of_all_cells_V": {"mean": 0.172, "standard_error": 0.075, "cells": 128, "mean_from_the_stack_with_no_layer": 0.437}, "r2SCAN": {"vacuum_step_hafnia_less_silica_eV": -0.883, "slab_gap_eV": 3.582, "highest_filled_state_shares": {"Si": 0.0, "O": 0.95, "Hf": 0.05, "Be": 0.0, "Ta": 0.0}, "lowest_empty_state_shares": {"Si": 0.45, "O": 0.55, "Hf": 0.0, "Be": 0.0, "Ta": 0.0}, "threshold_shift_V": -1.049, "largest_force_left_eV_per_angstrom": 0.097, "dopants": {"Be": {"effective_coordination_number": 3.31, "oxygen_bond_angstrom": 1.589, "share_of_its_oxygens_on_Si": 0.44, "share_of_its_oxygens_on_Hf": 0.67}, "Ta": {"effective_coordination_number": 4.6, "oxygen_bond_angstrom": 1.916, "share_of_its_oxygens_on_Si": 0.1, "share_of_its_oxygens_on_Hf": 0.8}}, "Si_O_Si_bridges": 41, "oxygens_on_one_Si": 13, "O_O_bonds": 0}, "structure_from_the_learned_potentials": {"cell_angstrom": [10.5, 10.5, 28.0], "elements": "Si O O O O Si Si O O O Si O Si O O Si Si O Si Si O O O O O O O Si O O Si O O O O O O O Si O Si Si O O Si O Si O O O O Si O O O O Si O O O Si O O Si O O Si O O Si Si Si O Hf Hf O O O O O O O O Hf O Hf O O O O O Hf O Hf O Hf O O O O O Hf Hf O O Hf Hf O O O O O Hf Hf O O O O Hf Hf O O O O Hf Hf O O O O Hf Hf O O Hf Hf O Hf Hf O O O Hf O Be O O Ta Be Be Be O Be O O O O O O Be Ta O O", "tags": "0000010110110111001010101011001011000011011001010110110111100001101001002212221211111122212121211221211122121112221111221221121112222221122122111111111111111111111", "positions_angstrom": [[2.89, 8.423, 5.672], [7.888, 6.806, 6.02], [8.286, 2.009, 6.998], [9.665, 8.575, 5.524], [4.387, 8.602, 5.097], [8.393, 5.471, 15.848], [6.776, 9.222, 8.554], [4.275, 3.807, 9.433], [2.301, 6.024, 12.703], [8.072, 8.752, 7.69], [6.917, 9.568, 13.271], [0.043, 5.188, 11.298], [1.938, 3.24, 6.739], [6.322, 9.999, 9.806], [8.795, 6.528, 12.773], [7.864, 6.253, 9.253], [1.843, 8.073, 8.213], [3.144, 2.26, 6.259], [9.032, 5.282, 11.858], [1.388, 6.0, 6.214], [6.084, 2.045, 10.39], [4.971, 0.527, 5.507], [2.451, 9.517, 12.074], [1.742, 9.541, 5.315], [8.708, 3.786, 12.358], [8.966, 5.626, 8.208], [7.95, 5.468, 10.584], [9.845, 2.626, 12.452], [0.643, 9.047, 7.672], [0.4, 2.81, 6.435], [10.01, 0.948, 10.068], [2.182, 4.626, 5.976], [6.13, 8.169, 13.414], [0.681, 3.085, 13.274], [7.006, 9.18, 5.262], [5.868, 2.868, 5.951], [1.496, 6.551, 7.745], [10.315, 5.756, 5.916], [1.42, 8.994, 10.945], [6.858, 7.47, 9.18], [8.16, 8.385, 6.095], [6.866, 0.689, 10.774], [7.184, 6.216, 15.03], [10.125, 0.452, 6.044], [8.85, 5.644, 6.585], [2.417, 3.114, 11.12], [0.329, 9.528, 6.134], [2.296, 8.53, 9.662], [4.987, 1.571, 8.01], [10.355, 2.225, 10.957], [0.724, 7.59, 11.337], [9.874, 1.693, 7.016], [0.336, 10.129, 10.536], [6.363, 0.173, 12.207], [2.157, 7.042, 5.237], [4.902, 5.788, 13.579], [5.815, 6.822, 14.331], [2.279, 5.524, 10.1], [8.438, 9.241, 12.828], [5.635, 9.435, 7.427], [4.702, 1.822, 6.418], [6.578, 3.609, 8.313], [3.113, 8.473, 7.289], [1.421, 6.062, 11.402], [8.412, 0.698, 10.301], [1.97, 3.516, 8.324], [2.661, 3.95, 9.796], [10.328, 1.296, 8.501], [8.047, 4.34, 6.121], [5.415, 2.75, 9.095], [7.188, 3.207, 6.843], [5.518, 9.542, 5.813], [3.543, 2.129, 21.076], [0.042, 0.659, 22.469], [5.475, 7.793, 17.539], [7.038, 2.128, 21.08], [5.287, 4.616, 22.845], [5.293, 7.057, 22.896], [5.291, 9.079, 19.244], [5.294, 9.866, 22.842], [1.731, 5.912, 18.64], [4.036, 0.985, 17.574], [2.347, 8.465, 14.852], [5.655, 0.724, 15.97], [9.068, 0.779, 18.694], [0.071, 4.879, 18.795], [0.039, 4.657, 20.888], [0.037, 7.38, 21.083], [0.048, 9.908, 20.884], [1.668, 0.698, 18.523], [1.795, 9.863, 22.84], [9.402, 10.499, 14.49], [3.54, 4.657, 20.89], [3.324, 9.87, 18.758], [0.04, 2.131, 21.082], [6.98, 4.999, 18.825], [1.745, 8.752, 19.321], [3.54, 7.378, 21.086], [8.788, 4.616, 22.844], [7.172, 6.821, 17.822], [7.045, 7.376, 21.077], [0.801, 3.939, 15.199], [0.709, 7.572, 15.709], [9.386, 6.562, 16.66], [1.794, 1.804, 22.892], [3.543, 0.658, 22.467], [3.482, 4.939, 18.842], [8.786, 7.061, 22.903], [8.972, 6.004, 19.152], [3.022, 3.853, 13.841], [8.67, 3.471, 19.247], [3.546, 9.903, 20.885], [7.041, 5.91, 22.472], [8.789, 3.246, 21.371], [3.508, 3.825, 17.222], [6.592, 9.443, 17.093], [0.889, 0.171, 14.254], [5.369, 3.735, 19.293], [7.039, 0.661, 22.471], [8.79, 8.496, 21.368], [0.254, 9.013, 16.987], [1.788, 4.613, 22.844], [8.794, 9.869, 22.836], [1.42, 5.71, 15.607], [8.687, 2.432, 17.43], [1.79, 8.494, 21.368], [1.895, 3.325, 19.208], [10.485, 3.603, 17.206], [9.301, 1.262, 15.976], [5.288, 1.809, 22.898], [5.29, 3.248, 21.37], [5.293, 8.494, 21.369], [1.784, 7.055, 22.898], [7.041, 9.906, 20.887], [0.036, 5.909, 22.474], [7.276, 10.253, 18.751], [5.097, 2.254, 15.031], [1.791, 3.246, 21.368], [3.538, 5.908, 22.476], [4.993, 6.203, 18.688], [8.788, 1.809, 22.898], [7.042, 4.654, 20.889], [0.084, 9.867, 18.705], [8.749, 8.71, 19.041], [8.665, 7.158, 18.124], [3.579, 8.657, 17.235], [4.947, 7.47, 15.59], [2.547, 2.252, 17.573], [3.721, 8.592, 15.618], [3.903, 2.63, 14.183], [9.138, 7.901, 13.203], [6.842, 1.449, 17.575], [3.457, 5.296, 13.403], [7.125, 10.392, 14.672], [1.791, 2.215, 15.927], [7.712, 4.354, 16.939], [3.114, 1.51, 13.322], [9.391, 4.569, 14.951], [9.972, 8.345, 14.414], [2.264, 2.949, 12.665], [2.596, 10.257, 13.808], [9.144, 1.353, 13.113], [4.198, 10.06, 15.007]]}, "structure_after_r2SCAN": {"cell_angstrom": [10.5, 10.5, 28.0], "elements": "Si O O O O Si Si O O O Si O Si O O Si Si O Si Si O O O O O O O Si O O Si O O O O O O O Si O Si Si O O Si O Si O O O O Si O O O O Si O O O Si O O Si O O Si O O Si Si Si O Hf Hf O O O O O O O O Hf O Hf O O O O O Hf O Hf O Hf O O O O O Hf Hf O O Hf Hf O O O O O Hf Hf O O O O Hf Hf O O O O Hf Hf O O O O Hf Hf O O Hf Hf O Hf Hf O O O Hf O Be O O Ta Be Be Be O Be O O O O O O Be Ta O O", "tags": "0000010110110111001010101011001011000011011001010110110111100001101001002212221211111122212121211221211122121112221111221221121112222221122122111111111111111111111", "positions_angstrom": [[2.89, 8.423, 5.672], [7.888, 6.806, 6.02], [8.286, 2.009, 6.998], [9.665, 8.575, 5.524], [4.387, 8.602, 5.097], [8.45, 5.514, 15.869], [6.776, 9.222, 8.554], [4.274, 3.806, 9.421], [2.31, 6.038, 12.706], [8.072, 8.752, 7.69], [6.939, 9.585, 13.298], [0.062, 5.195, 11.304], [1.938, 3.24, 6.739], [6.342, 10.009, 9.806], [8.868, 6.531, 12.848], [7.884, 6.28, 9.264], [1.843, 8.073, 8.213], [3.144, 2.26, 6.259], [9.064, 5.306, 11.895], [1.388, 6.0, 6.214], [6.076, 2.044, 10.391], [4.971, 0.527, 5.507], [2.422, 9.543, 12.101], [1.742, 9.541, 5.315], [8.73, 3.803, 12.371], [8.966, 5.626, 8.208], [8.0, 5.548, 10.621], [9.873, 2.644, 12.447], [0.643, 9.047, 7.672], [0.4, 2.81, 6.435], [10.011, 0.961, 10.071], [2.182, 4.626, 5.976], [6.144, 8.193, 13.461], [0.702, 3.096, 13.276], [7.006, 9.18, 5.262], [5.868, 2.868, 5.951], [1.496, 6.551, 7.745], [10.315, 5.756, 5.916], [1.421, 9.01, 10.95], [6.852, 7.477, 9.176], [8.16, 8.385, 6.095], [6.871, 0.696, 10.784], [7.204, 6.231, 15.074], [10.125, 0.452, 6.044], [8.85, 5.644, 6.585], [2.44, 3.122, 11.132], [0.329, 9.528, 6.134], [2.293, 8.556, 9.658], [4.987, 1.571, 8.01], [10.372, 2.248, 10.945], [0.737, 7.595, 11.319], [9.874, 1.693, 7.016], [0.323, 10.132, 10.537], [6.379, 0.175, 12.219], [2.157, 7.042, 5.237], [4.885, 5.842, 13.661], [5.831, 6.858, 14.398], [2.29, 5.526, 10.098], [8.452, 9.241, 12.846], [5.635, 9.435, 7.427], [4.702, 1.822, 6.418], [6.578, 3.609, 8.313], [3.113, 8.473, 7.289], [1.435, 6.071, 11.4], [8.414, 0.729, 10.308], [1.97, 3.516, 8.324], [2.667, 3.95, 9.796], [10.328, 1.296, 8.501], [8.047, 4.34, 6.121], [5.415, 2.748, 9.094], [7.188, 3.207, 6.843], [5.518, 9.542, 5.813], [3.696, 2.238, 21.147], [0.195, 0.767, 22.54], [5.586, 7.873, 17.6], [7.191, 2.237, 21.151], [5.44, 4.725, 22.917], [5.446, 7.166, 22.968], [5.442, 9.179, 19.297], [5.447, 9.974, 22.913], [1.863, 5.972, 18.67], [4.14, 1.078, 17.613], [2.41, 8.527, 14.927], [5.723, 0.801, 16.01], [9.218, 0.846, 18.688], [0.227, 4.911, 18.858], [0.192, 4.765, 20.96], [0.19, 7.489, 21.154], [0.2, 10.016, 20.956], [1.783, 0.778, 18.56], [1.948, 9.972, 22.911], [9.434, 10.547, 14.5], [3.692, 4.766, 20.961], [3.464, 9.979, 18.827], [0.193, 2.24, 21.154], [7.122, 5.082, 18.896], [1.902, 8.854, 19.393], [3.693, 7.486, 21.157], [8.941, 4.725, 22.915], [7.286, 6.915, 17.935], [7.198, 7.485, 21.148], [0.876, 3.974, 15.208], [0.747, 7.612, 15.742], [9.423, 6.65, 16.63], [1.947, 1.913, 22.963], [3.696, 0.767, 22.538], [3.618, 5.007, 18.901], [8.939, 7.169, 22.974], [9.164, 6.082, 19.157], [3.022, 3.881, 13.881], [8.813, 3.545, 19.302], [3.699, 10.011, 20.956], [7.194, 6.019, 22.544], [8.942, 3.355, 21.442], [3.637, 3.888, 17.279], [6.727, 9.505, 17.137], [0.936, 0.218, 14.304], [5.52, 3.828, 19.359], [7.192, 0.769, 22.542], [8.943, 8.605, 21.439], [0.37, 9.024, 17.068], [1.941, 4.721, 22.916], [8.947, 9.978, 22.907], [1.476, 5.75, 15.613], [8.804, 2.489, 17.47], [1.943, 8.602, 21.439], [2.027, 3.404, 19.273], [10.629, 3.635, 17.248], [9.344, 1.345, 15.953], [5.441, 1.918, 22.97], [5.442, 3.357, 21.442], [5.446, 8.603, 21.44], [1.937, 7.164, 22.969], [7.194, 10.015, 20.959], [0.188, 6.017, 22.545], [7.41, 10.318, 18.789], [5.134, 2.302, 15.055], [1.944, 3.355, 21.44], [3.69, 6.017, 22.547], [5.096, 6.296, 18.751], [8.941, 1.918, 22.969], [7.194, 4.763, 20.96], [0.226, 9.922, 18.771], [8.886, 8.79, 19.106], [8.794, 7.231, 18.161], [3.701, 8.781, 17.304], [5.009, 7.538, 15.666], [2.642, 2.334, 17.603], [3.793, 8.682, 15.693], [3.908, 2.651, 14.235], [9.164, 7.924, 13.262], [6.961, 1.51, 17.609], [3.452, 5.333, 13.457], [7.16, 10.43, 14.686], [1.926, 2.276, 15.936], [7.811, 4.426, 17.002], [3.146, 1.536, 13.35], [9.453, 4.586, 14.997], [10.033, 8.408, 14.437], [2.284, 2.964, 12.682], [2.63, 10.277, 13.843], [9.183, 1.353, 13.088], [4.25, 10.133, 15.053]]}, "run_times": ["melt and quench of 2 cells with the learned potential PET-MAD, 64 runs (163 atoms): 3,108 to 7,064 s each on 4 vCPUs (AMD EPYC).", "r²SCAN relaxation, 128 runs (163 atoms): 104 to 1,560 s each on 16 vCPUs (AMD EPYC, Intel Xeon).", "HSE06 single point, 4 runs (163 atoms): 369 to 661 s each on 16 vCPUs (AMD EPYC, Intel Xeon)."]}